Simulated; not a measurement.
{"formula": "BaSnN2", "space_group": "I-42d", "property": "piezoelectric response", "method": {"name": "r²SCAN, from the Berry phases and stresses of strained cells, the Born charges and the vibrations at Γ, at 0 K", "program": "dft", "known_error": "In our tests of r²SCAN on three crystals like wurtzite, d₃₃ was 2 to 20% from the measured one, and a soft crystal's coefficients, or those whose electrons' and atoms' parts largely cancel, can be much further off."}, "notes": ["The coefficients are the independent ones of one domain, in Voigt's notation, with x along a and y in the plane of a and b. e is for a held strain, and d for a free crystal. Both change sign in the inverted crystal.", "The values leave out spin–orbit coupling.", "The remaining notes are on the crystal's structure and ground state.", "The gap in r²SCAN is typically 20 to 30% too narrow, by our tests."], "structure": {"cell": {"a": 6.135, "c": 7.884}, "sites": [["Ba", "4a", 0, 0, 0], ["Sn", "4b", 0, 0, 0.5], ["N", "8d", 0.3362, 0.25, 0.125]], "relaxed_in": "r²SCAN", "starting_structure": "a calculated one from the Alexandria database"}, "values": {"largest_longitudinal_e_C_per_m2": 0.97, "largest_longitudinal_d_pC_per_N": 23.6, "largest_shear_d_pC_per_N": 105, "size_of_hydrostatic_d_pC_per_N": 0.0, "largest_longitudinal_g_mV_m_per_N": 112, "largest_thickness_coupling_k2_percent": 4.2, "largest_shear_thickness_coupling_k2_percent": 19.5, "largest_clamped_film_e31f_C_per_m2": 2.11, "largest_harvesting_figure_GPa": 24.7, "e_C_per_m2": {"e14": 0.4, "e36": 1.71}, "d_pC_per_N": {"d14": 8.9, "d36": 105}, "elastic_constants_GPa": {"C11": 197, "C12": 64.3, "C13": 67.9, "C33": 82.3, "C44": 45.2, "C66": 16.3}}, "ground_state": {"method": "r²SCAN", "program": "dft", "energy_above_hull_meV_per_atom": 82, "magnetic_order": "none"}, "notes_on_the_results": {"notes": ["The longitudinal e is largest in size along (x, y, z) = (0.58, 0.58, 0.58), at +0.97 C/m². Of that, −0.59 comes from the electrons with the atoms held, and +1.56 from the atoms' shifts.", "A plate's most nearly longitudinal thickness vibration has a coupling k² of up to 4.2%, with the plate's normal along (x, y, z) = (0.54, 0.54, 0.64). Along it, the static permittivity with the cell held is 18.1, and the stiffness against stretching is 141 GPa. A shear thickness vibration's k² is up to 19.5%, with the normal along (x, y, z) = (0.80, 0.00, 0.61). Its motion is along (x, y, z) = (0.00, 1.00, 0.00), with an e of 1.02 C/m² in size and a stiffness at zero field of 26.9 GPa. The static permittivity along that normal is 18.0.", "In a film that its substrate holds in the plane, the transverse coefficient e₃₁,f, which is the charge on its faces for a stretch in the plane, is up to 2.11 C/m² in size, with the film's normal along (x, y, z) = (0.47, 0.47, 0.75). With that normal, e₃₁,f is −2.11 C/m² for a stretch along (x, y, z) = (0.71, −0.71, 0.00), against −0.03 for one across that. Of the −2.11, +0.82 comes from the electrons with the atoms held, and −2.93 from the atoms' shifts. The harvesting figure e₃₁,f²/ε is up to 24.7 GPa, with the normal along (x, y, z) = (0.48, 0.48, 0.73), where the film's relative permittivity is 20.3.", "In size, the largest longitudinal d is 23.6 pC/N, along (x, y, z) = (0.58, 0.58, 0.58). The largest voltage coefficient g of a plate with electrodes on its faces, which is d over the free crystal's permittivity, both along its normal, is 112 mV m/N, along (x, y, z) = (0.62, 0.62, 0.47). The largest shear coefficient of any cut is 105 pC/N in size, with the field along c, and the shear in the plane normal to the field. The crystal isn't polar, so an equal pressure on all sides gives no polarisation."]}, "run_times": {"this_property": ["r²SCAN DFPT Γ-point phonons, permittivity and Born charges with their ground state (8 atoms, 5×5×5 k-mesh, further k-points of its own for the field's response): 48 s on 16 vCPUs (Intel Xeon).", "r²SCAN single point with Berry-phase polarisation, 5 runs (8 atoms, 6×6×6 k-mesh): 17 to 34 s each on 4 vCPUs (Intel Xeon), summing to 1.9 min.", "Together these used 20 vCPU-minutes."]}}